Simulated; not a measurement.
{"step": "CH3C(CH3)OH* → CH3C(CH2)OH* + H*", "face": "Co(0001)", "about": "Part of a network of reactions for the thermal atomic layer deposition of Co on itself. The slab was cut from the crystal at rev-vdW-DF2's lattice (a = 2.478, c = 4.003 Å), and is 6.0 Å thick, with its lowest 50% of atoms held. It's a magnet in rev-vdW-DF2, with up to 1.7 μB on an atom, and the learned potentials that proposed its structures take no spin. In rev-vdW-DF2's tests of this slab with Cl, CO and an adatom, a finer k-mesh than the energies' moved an energy of adsorption by up to 0.02 eV (1.2%), a wider cell (where the site was the same) by 0.01 eV (0.7%), and more held layers by 0.02 eV (0.9%), where the percentages are of those energies' mean size. r²SCAN+rVV10 makes the clean slab a stronger magnet than rev-vdW-DF2 does (1.80 μB an atom against 1.67), and can stand apart on it: counted from CH₄ and H₂, it puts a C atom 0.67 eV higher, against at most 0.13 on the pure metals without spin.", "method": "Plane-wave PAW DFT in our DFT code. rev-vdW-DF2 made the structures and vibrations, from starts that learned potentials proposed, and r²SCAN+rVV10, optB88-vdW and RPBE are single points on those structures. optB88-vdW is close kin to rev-vdW-DF2, so their agreement shows little, and RPBE has no dispersion, so it binds large fragments too weakly. A star marks what is adsorbed. Each fragment is alone in its cell on a clean face, where a film that grows is crowded and rough. Energies are electronic, with no zero-point energy unless they say so. The slab is Co64, with its lowest 32 atoms held, in a cell of 0.85 nm² by 22.5 Å, with a dipole correction. Its k-mesh is 2×2 shifted for structures and 3×3 shifted for energies, which are extrapolated from a Gaussian smearing of 0.2 eV. Each energy had a search for lower electronic states. rev-vdW-DF2's also tested for a magnet, and the other methods have spin only where it found one. Wavenumbers are with the slab held still, so by the reduced mass the stretch of a bond to one of its atoms is too low, by up to about half where that atom is much the lighter. Reactants and products are each at their lowest found, and apart, from runs that aren't among those timed here. Atoms count as bonded within 1.22 times the sum of their covalent radii plus 0.1 Å, and hollows of different stacking aren't told apart.", "search": "The learned potential PET-MAD began 18 scans and 40 guesses with the bonds half made, and refined the lowest, which it also tried at 24 other places. Another learned potential climbed from 32 copies of the lowest tops. DFT tried 3 of the lowest paths, and a lower one may exist. Moves between sites and conformers are taken to be faster than the step. One calculator jumped between all these structures, which is the likely cause of any warning on its trajectory's energy.", "known_errors": ["Against 15 barriers of small molecules on Ru, Rh, Ir and NiAl, derived from measurements (three are those of functionals that match molecular beams, one of them RPBE), the mean absolute error was 0.41 eV (46% of the mean size) in rev-vdW-DF2, 0.50 (55%) in r²SCAN+rVV10, 0.35 (39%) in optB88-vdW and 0.16 (18%) in RPBE. On average rev-vdW-DF2 put the 7 from the gas 0.56 eV (77%) too low, the 5 splittings on the surface 0.29 eV (31%) too low and the 3 recombinations 0.28 eV (22%) too high. In rev-vdW-DF2, 29 differences between them of over 0.2 eV (0.87 on average) were 58% off, and 86% had the right sign. So rev-vdW-DF2 missed our pass mark (0.2 eV and 25%, with differences under 50% off and 85% right in sign). RPBE met it. Trends between faces are barely tested. No measured case had a halogen, a precursor or a large ligand, or was on Mo or a silicide.", "A random 162 steps were searched again on PET-MAD alone, about three times as hard and from another seed. In rev-vdW-DF2 its top was over 0.1 eV lower (about 14% of a typical barrier) in 24, and that much higher in 11. Only 10 of the lower ones were converged saddles that lead to the products, and those were at most 0.5 eV lower.", "As a test of the program alone, VASP made r²SCAN+rVV10 single points on the same structures for 1099 steps of smaller fragments without spin. Its barriers differed from our DFT code's by a mean 0.004 eV (0.6% of their mean size), and by at most 0.03."], "outcome": "The top is a saddle that was converged on DFT's forces, with a negative curvature along its mode. DFT relaxations from its two sides gave the structures before and after it. Those could stop at 0.05 eV/Å, so either may be a shelf and no true minimum.", "top_above_the_reactants_eV": {"rev-vdW-DF2": 0.42, "r²SCAN+rVV10": 0.37, "optB88-vdW": 0.53, "RPBE": 0.53, "range": "0.16 eV, 35% of their mean size (0.16 eV without RPBE)"}, "reaction_energy_eV": {"rev-vdW-DF2": -0.58, "r²SCAN+rVV10": -0.7, "optB88-vdW": -0.43, "RPBE": -0.36, "range": "0.34 eV, 66% of their mean size (0.27 eV without RPBE)", "signs": "agree"}, "rates": {"about": "By transition-state theory, at kT/h over the highest in free energy of the top and the two sides, with no tunnelling, diffusion or count of equivalent paths. Where two fragments meet, a constant is per site, and is to be multiplied by both coverages. The adsorbate's atoms vibrate harmonically on a rigid slab, with imaginary modes and those under 50 cm⁻¹ raised to that, which understates the entropy of what is loosely bound.", "°C": [200, 300, 400], "forward": {"rev-vdW-DF2_zero_point_change_to_the_top_eV": -0.13, "rev-vdW-DF2_prefactor_over_the_top_at_300_°C_per_s": "4.5e+12", "log10_rate_constant_per_s": {"rev-vdW-DF2": [9.5, 10.1, 10.5], "r²SCAN+rVV10": [10.2, 10.6, 11.0], "optB88-vdW": [8.4, 9.2, 9.7], "RPBE": [8.4, 9.2, 9.7], "range": [1.8, 1.4, 1.3], "range_without_RPBE": [1.8, 1.4, 1.3]}}, "backward": {"rev-vdW-DF2_zero_point_change_to_the_top_eV": 0.0, "rev-vdW-DF2_prefactor_over_the_top_at_300_°C_per_s": "1.7e+13", "log10_rate_constant_per_s": {"rev-vdW-DF2": [2.4, 4.3, 5.7], "r²SCAN+rVV10": [1.7, 3.8, 5.2], "optB88-vdW": [2.9, 4.8, 6.1], "RPBE": [3.6, 5.3, 6.6], "range": [1.9, 1.5, 1.4], "range_without_RPBE": [1.2, 1.0, 0.9]}}}, "in_rev-vdW-DF2": {"apart": {"CH3C(CH3)OH*": "C to 1 Co; O to 1 Co", "CH3C(CH2)OH*": "C to 3 Co; C to 1 Co", "H*": "H to 3 Co"}, "along_the_path": {"before": {"eV_against_the_top_on_the_structures_mesh": -0.1, "parting_C6–H9_Å": 1.14, "bonded": "C to 1 Co; O to 1 Co"}, "top": {"eV_against_the_top_on_the_structures_mesh": 0.0, "parting_C6–H9_Å": 1.42, "bonded": "C to 1 Co (×2); H to 1 Co; O to 1 Co"}, "after": {"eV_against_the_top_on_the_structures_mesh": -0.53, "parting_C6–H9_Å": 2.33, "bonded": "C to 1 Co; C to 2 Co; H to 3 Co; O to 1 Co"}}, "at_the_top": {"bonds_to_the_slab_Å": {"C5–Co(s)": [2.04], "C6–Co(s)": [2.1], "H9–Co(s)": [1.62], "O10–Co(s)": [2.18]}, "own_bonds_Å": {"C1–C5": 1.51, "C5–C6": 1.45, "C5–O10": 1.44}, "bader_charge_e": -0.23, "bader_charges_e": {"C1": 0.01, "C5": 0.28, "C6": -0.1, "O10": -1.05}, "work_function_eV": {"clean": 5.21, "with_it": 4.05}, "d_band_centre_of_the_bonded_atoms_when_clean_eV": -1.39, "moment_of_the_cell_μB": {"clean": 106.89, "with_it": 105.52}, "largest_move_of_a_slab_atom_Å": 0.33, "wavenumbers_cm-1": "721i 84 94 119 186 220 274 362 400 423 445 469 587 757 871 952 1005 1015 1075 1115 1163 1326 1352 1401 1411 1426 1532 2875 2925 2986 3013 3063 3500", "structure_Å": "C1 0.00 0.00 2.83; H2 -1.03 -0.38 2.79; H3 0.65 -0.78 2.40; H4 0.29 0.14 3.89; C5 0.12 1.32 2.11; C6 -0.90 2.33 2.36; H7 -0.54 3.32 2.67; H8 -1.75 1.98 2.96; H9 -1.74 2.70 1.27; O10 1.45 1.87 2.20; H11 2.08 1.12 2.35; Co(s) -0.72 1.86 0.33; Co(s) 1.77 1.93 0.05"}}, "run_times": ["a search for a fragment's poses with the learned potential PET-MAD (75 atoms): 425 s on 16 vCPUs (AMD EPYC).", "a search for a step's saddles with the learned potential PET-MAD (75 atoms): 1,508 s on 16 vCPUs (AMD EPYC).", "rev-vdW-DF2 search for a saddle and its ends in our DFT code, with the learned potential PET-MAD choosing the steps, 2 runs (75 atoms): 1,383 to 1,599 s each on 16 vCPUs (Intel Xeon).", "rev-vdW-DF2 relaxation of a slab in our DFT code (64 atoms): 82 s on 16 vCPUs (Intel Xeon).", "rev-vdW-DF2 single point on a slab in our DFT code, with a search for lower electronic states, 3 runs (64 to 75 atoms): 138 to 448 s each on 16 vCPUs (Intel Xeon).", "r²SCAN+rVV10 single point on a slab in our DFT code, with a search for lower electronic states, 2 runs (64 to 75 atoms): 241 to 442 s each on 16 vCPUs (AMD EPYC, Intel Xeon).", "optB88-vdW single point on a slab in our DFT code, with a search for lower electronic states, 2 runs (64 to 75 atoms): 277 to 323 s each on 16 vCPUs (Intel Xeon).", "RPBE single point on a slab in our DFT code, with a search for lower electronic states, 2 runs (64 to 75 atoms): 124 to 254 s each on 16 vCPUs (AMD EPYC, Intel Xeon).", "searches for saddles and their ends with a learned potential, and not DFT (75 atoms): 21 s on one shared H100.", "rev-vdW-DF2 force constants of an adsorbate by finite differences in our DFT code, 2 runs (75 atoms): 702 to 1,739 s each on 16 vCPUs (Intel Xeon)."]}